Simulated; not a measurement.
{"formula": "BiSb7Te12", "space_group": "C2/m", "property": "point defect", "of": {"defect": "Te on Sb's site", "site": ["Sb", "4i", 0.3949, 0, 0.1879]}, "method": {"name": "r²SCAN+rVV10 supercell at one k-point, searched from several starting structures in PBEsol, corrected for its size, and set against HSE06's band edges", "program": "VASP 6.6.1, with our DFT code for the band edges and the permittivity, and pydefect 0.10.1 for the correction", "known_error": "This sort of defect wasn't checked systematically, but donors' levels deeper than 0.1 eV were 0.4 eV from measured ones on average, and anion vacancies' 0.6 eV; formation energies were 0.5 eV off for Schottky and Frenkel pairs, nearly all in halides, and a like calculation of neutral oxygen vacancies was 0.8 eV off."}, "notes": ["Only the nearest neighbours are listed, so longer bonds may be left out.", "The remaining notes are on the crystal's structure and ground state.", "The ground state's band edges weren't searched for again with spin–orbit coupling, so its gap with that may be too wide. The ground state's two gaps alone don't show whether spin–orbit coupling has inverted the bands.", "Without spin–orbit coupling, the gap in r²SCAN+rVV10 of a compound of Pb, Bi or Po can be far wider than the real one, as it is in PbTe and Bi₂Te₃.", "With spin–orbit coupling a gap in r²SCAN+rVV10 is usually too narrow, unless the bands are inverted, so it needn't be nearer the real one than the gap without."], "values": {"host_band_gap_eV": 0.48, "stable_charges": [1, -1], "further_charges_may_be_stable": true, "transition_levels": [{"charges": "+1/-1", "above_valence_band_eV": 0.28, "below_conduction_band_eV": 0.2}], "formation_energy_with_fermi_level_at_valence_band_top_eV": {"+1": 0.43, "0": 0.71, "-1": 0.98}, "formation_energy_with_fermi_level_in_mid_gap_eV": 0.67, "growth_for_these_energies": {"favours_the_defect": "most", "chemical_potentials_from_elements_at_0_K_eV": {"Te": 0.0, "Sb": -0.34}, "in_equilibrium_with": ["elemental Te", "solid BiSb₃Te₆ from the Materials Project"]}, "opposite_growth": {"chemical_potentials_from_elements_at_0_K_eV": {"Te": -0.22, "Sb": 0.0}, "in_equilibrium_with": ["elemental Sb", "solid BiSb₃Te₆ from the Materials Project"], "adds_to_formation_energy_eV": 0.56}, "capture_of_a_carrier": {"charge_before": -1, "captures": "hole", "zero_phonon_line_eV": 0.27, "relaxation_energy_eV": 0.12, "mean_phonon_energy_meV": 13, "huang_rhys_factor": 9.7, "classical_barrier_to_nonradiative_capture_eV": 0.05, "emission_peak_if_radiative_eV": null, "emission_width_at_300_K_eV": null}}, "structure": {"cell": {"a": 14.898, "b": 17.192, "c": 11.474, "beta": 115.62}, "sites": [["Bi", "4i", 0.1035, 0, 0.8066], ["Sb", "4i", 0.3949, 0, 0.1879], ["Sb", "8j", 0.1004, 0.2498, 0.8055], ["Sb", "8j", 0.146, 0.375, 0.1919], ["Sb", "8j", 0.1477, 0.1257, 0.1908], ["Te", "2a", 0, 0, 0], ["Te", "2b", 0, 0.5, 0], ["Te", "4g", 0, 0.2499, 0], ["Te", "4i", 0.2198, 0, 0.6411], ["Te", "4i", 0.2852, 0, 0.3531], ["Te", "8j", 0.0341, 0.3754, 0.3547], ["Te", "8j", 0.0393, 0.1284, 0.3591], ["Te", "8j", 0.215, 0.2503, 0.6455], ["Te", "8j", 0.2491, 0.3741, -0.0004]], "relaxed_in": "r²SCAN+rVV10", "starting_structure": "an ordered model of a disordered alloy, made by putting other elements into a structure from the Materials Project or the Crystallography Open Database and relaxing it with the learned potential PET-OMat"}, "ground_state": {"method": "r²SCAN+rVV10", "program": "our DFT code", "energy_above_hull_meV_per_atom": 0, "magnetic_order": "none"}, "notes_on_the_results": {"notes": ["Charges from +1 to −1 were calculated, in a supercell of 80 atoms whose images lie 13.7 Å apart. There, at one mean-value k-point, away from Γ, VASP relaxed 13 defect structures with PBEsol, and then, with r²SCAN+rVV10, the best at each charge that the defect held. A relaxation stops, often at its first step in the second functional, once it is predicted to gain under 4 meV more in the first or 8 meV in the second, and that gain is counted. One that runs out of steps may have up to 50 meV left. The size correction (after Kumagai and Oba) uses a static permittivity of 24 to over 200 by axis, from our DFT code's perturbation theory with r²SCAN. That functional gives this crystal a direct gap of only 0.34 eV, so the permittivity is a rough one, from a coarse k-mesh that avoids the points of high symmetry. Of three sites it is on the one that is lowest at a charge of +1, by 0.01 and 0.02 eV in PBEsol. Its other charges were started only there, and on another site its levels may differ. Of the four sites that Sb has, only three were calculated.", "Aligned by the mean electrostatic potential, HSE06's valence-band top lies 0.12 eV below r²SCAN+rVV10's, and its conduction-band bottom 0.05 eV above r²SCAN+rVV10's, whose gap is 0.31 eV with the supercell's settings. These values leave out spin–orbit coupling, which narrows the ground state's gap by 0.14 eV. Unless it is said below, a deep level stays put while those edges move, so its depth changes by that edge's shift.", "The level (+1/−1) takes more than one electron at once, but there the charge 0 lies 0.01 eV higher, so near that a negative U isn't shown.", "At a charge of +1, it has 6 Te at 3.02 to 3.16 Å, where Sb had 6 Te at 2.99 to 3.17 Å. At a charge of −1, it has 6 Te at 2.91 to 3.54 Å, where Sb had 6 Te at 2.99 to 3.17 Å.", "At a charge of −1 the defect can capture a hole from the valence-band top, which frees 0.27 eV. The atoms then move, by 4.7 amu^½ Å in mass-weighted distance, and give 0.12 eV to phonons, so the emission peaks at 0.15 eV. Of that relaxation, 0.03 eV is the correction for the cell's size, mostly for the ions' polarisation beyond it. The motion and its forces are only those within the cell. By the forces that set off that motion, the phonons' mean energy is 13 meV, and so the Huang–Rhys factor is 9.7. That makes the band 0.09 eV wide at half its height in the cold, and 0.19 eV at 300 K. The two states' parabolas cross 0.05 eV up, which is the classical barrier to capture without light. Any error in HSE06's gap passes into these energies. This capture is at the level (0/−1), 0.27 eV above the valence-band top and 0.21 eV below the conduction-band bottom. That isn't among the levels above, since the state at a charge of 0 misses being stable by 0.01 eV where it comes nearest. In that state, with one unpaired electron and 51% of the atoms' spin on two Te, it has 6 Te at 2.97 to 3.30 Å, where Sb had 6 Te at 2.99 to 3.17 Å. Stiff modes rule the phonons' mean energy, so the Huang–Rhys factor is a lower bound. By these energies so much of what the capture frees goes to phonons that it would hardly give light, so its peak and width are only for information. In our tests in GaN, this method's emission peaks were 0.15 to 0.9 eV too low."]}, "run_times": {"this_property": ["Our DFT code, r²SCAN single point (40 atoms, 8 k-points): 31 s on 4 vCPUs (Intel Xeon).", "Our DFT code, r²SCAN single point (40 atoms, 36 k-points): 30 s on 16 vCPUs (AMD EPYC).", "Our DFT code, r²SCAN single point with band energies, 4 runs (40 atoms, 3×3×3 k-mesh): from 37 s (bands at 30 k-points) to 77 s (bands at 59 k-points) on 16 vCPUs (AMD EPYC), summing to 3.2 min.", "Our DFT code, r²SCAN single point with band energies (40 atoms, 18 k-points, bands at 4 k-points): 75 s on 4 vCPUs (Intel Xeon 6975P-C).", "Our DFT code, HSE06 single point with band energies (40 atoms, 4 k-points, bands at 5 k-points): 10 min on 32 vCPUs (AMD EPYC).", "Our DFT code, r²SCAN DFPT permittivity and Born charges with their ground state (40 atoms, 9 k-points): 3.4 min on one H100 GPU.", "Our DFT code, r²SCAN DFPT Γ-point phonons with their ground state (40 atoms, 9 k-points): 11 s on one H100 GPU.", "pydefect, finite-size charge corrections, 13 runs: 3 to 4 s each on 4 vCPUs (AMD EPYC), summing to 44 s.", "Its runs, timed or not, include those on the perfect crystal, and any on an element, but not those behind its hull of competing phases."]}}